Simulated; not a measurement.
{"formula": "Na2HfSi2O7", "space_group": "P-1", "property": "point defect", "of": {"defect": "P on Si's site", "site": ["Si", "2i", 0.1867, 0.5606, 0.6643]}, "method": {"name": "r²SCAN supercell at one k-point, searched from several starting structures in PBEsol, corrected for its size, and set against HSE06's band edges", "program": "VASP 6.6.1, with our DFT code for the band edges and the permittivity, and pydefect 0.10.1 for the correction"}, "notes": ["The remaining notes are on the crystal's structure and ground state.", "The gap in r²SCAN is typically 20 to 30% too narrow, by our tests."], "caution": "Some of these results are doubtful; see the notes after them.", "structure": {"cell": {"a": 5.43, "b": 6.558, "c": 8.839, "alpha": 70.98, "beta": 87.72, "gamma": 86.04}, "sites": [["Na", "2i", 0.2399, 0.3875, 0.1057], ["Na", "2i", 0.2604, 0.1539, 0.5072], ["Hf", "2i", 0.2783, 0.7925, 0.2725], ["Si", "2i", 0.1867, 0.5606, 0.6643], ["Si", "2i", 0.2737, 0.8516, 0.8549], ["O", "2i", 0.0363, 0.0092, 0.7863], ["O", "2i", 0.0978, 0.5062, 0.326], ["O", "2i", 0.2196, 0.6139, 0.8348], ["O", "2i", 0.2167, 0.7804, 0.5138], ["O", "2i", 0.3218, 0.7849, 0.0438], ["O", "2i", 0.3879, 0.3713, 0.6627], ["O", "2i", 0.4738, 0.0701, 0.2463]], "relaxed_in": "r²SCAN", "starting_structure": "a calculated one from the Materials Cloud three-dimensional crystals database, as copied in the data set Massive Atomic Diversity"}, "values": {"host_band_gap_eV": 6.48, "stable_charges": [1, -1], "transition_levels": [{"charges": "+1/-1", "above_valence_band_eV": 4.91, "below_conduction_band_eV": 1.57}], "formation_energy_with_fermi_level_at_valence_band_top_eV": {"+1": -3.48, "-1": 6.34}, "formation_energy_with_fermi_level_in_mid_gap_eV": -0.24, "growth_for_these_energies": {"favours_the_defect": "most", "chemical_potentials_from_elements_at_0_K_eV": {"P": -0.04, "Si": -1.78}, "in_equilibrium_with": ["solid NaP₇ from the Materials Project", "solid HfSiO₄ from the Materials Project", "solid Na₄P₂O₇ from the Materials Project", "solid Na₃PO₄ from the Materials Project"]}}, "ground_state": {"method": "r²SCAN", "program": "our DFT code", "energy_above_hull_meV_per_atom": 0, "magnetic_order": "none"}, "notes_on_the_results": {"notes": ["Charges from +1 to −1 were calculated, in a supercell of 96 atoms whose images lie 10.6 Å apart. There, at one mean-value k-point, away from Γ, VASP relaxed 13 defect structures with PBEsol, and then, with r²SCAN, the best at each charge that the defect held. A relaxation stops, often at its first step in the second functional, once it is predicted to gain under 4 meV more in the first or 8 meV in the second, and that gain is counted. One that runs out of steps may have up to 50 meV left. The size correction (after Kumagai and Oba) uses a static permittivity of 8.0 to 12.0 by axis. Of two sites it is on the one that is lowest at a charge of +1, by 0.05 eV in PBEsol. Its other charges were started only there, and on another site its levels may differ.", "Aligned by the mean electrostatic potential, HSE06's valence-band top lies 0.79 eV below r²SCAN's, and its conduction-band bottom 0.27 eV above r²SCAN's, whose gap is 5.41 eV with the supercell's settings. These values leave out spin–orbit coupling, which hardly changes the ground state's gap. Unless it is said below, a deep level stays put while those edges move, so its depth changes by that edge's shift.", "The level (+1/−1) takes more than one electron at once (negative U), and there the charge 0 lies 0.55 eV higher with its electron self-trapped (and its self-interaction taken out).", "At a charge of +1, it has 4 O at 1.51 to 1.59 Å, where Si had 4 O at 1.60 to 1.67 Å. At a charge of −1, it has 3 O at 1.59 to 1.63 Å, where Si had 4 O at 1.60 to 1.67 Å (of which 1 O is now 3.48 Å away), and 2 O atoms have moved 1.8 to 2.0 Å off their sites.", "At a charge of +1 at least one starting structure didn't settle, or rearranged the whole cell, and is left out.", "These further numbers aren't settled. The distortion that traps the electron costs 3.77 eV, so that its light would peak at 1.69 eV.", "With the Fermi level at the valence-band top, the formation energy is 1.98 eV at a charge of 0. By these runs that charge is never stable.", "O₂ is taken as no richer than at 1000 K and 1 bar, and all else is at 0 K. With the Fermi level less than 3.48 eV above the valence-band top, or less than 0.14 eV below the conduction-band bottom, its energy is below zero, so it would form until it had pushed the Fermi level back.", "Only the nearest neighbours are listed, so longer bonds may be left out. HSE06 often makes so wide a gap too narrow, by a few tenths of an eV or, in the widest, by over 2 eV, so levels may lie further from one edge or both than is given, and one just inside the true gap may be missed. The edges' error also passes into the formation energies of charged states, and of those with a shallow or localised carrier."], "on_the_method": {"known_error": "Twenty donors' levels were 0.15 eV from measured ones on average, but the seven deeper than 0.1 eV were 0.4 off and the worst 1.4; formation energies were 0.5 eV off for Schottky and Frenkel pairs, nearly all in halides, and a like calculation of neutral oxygen vacancies was 0.8 eV off."}}, "run_times": {"this_property": ["Our DFT code, r²SCAN single point (24 atoms, 45 k-points): 7 s on 16 vCPUs (AMD EPYC).", "Our DFT code, HSE06 single point (24 atoms, 18 k-points): 53 s on 16 vCPUs (AMD EPYC).", "Our DFT code, r²SCAN single point with band energies (24 atoms, 72 k-points, bands at 4 k-points): 9 s on 16 vCPUs (AMD EPYC).", "Our DFT code, r²SCAN DFPT Γ-point phonons, permittivity and Born charges with their ground state (24 atoms, 45 k-points, further k-points of its own for the field's response): 70 s on 16 vCPUs (AMD EPYC).", "pydefect, finite-size charge corrections, 16 runs: 2 to 6 s each on 4 vCPUs, summing to 46 s.", "Its runs, timed or not, include those on the perfect crystal, and any on an element, but not those behind its hull of competing phases."]}}